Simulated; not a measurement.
{"formula": "V3W13", "space_group": "Amm2", "property": "Bader charges", "method": {"name": "r²SCAN, with Bader's analysis of the density", "program": "our DFT code", "known_error": "In our tests on over 100 crystals, our DFT code's and VASP's mean charges of an element differed by 0.01 e in the median, and by about 0.3 e at most, in perchlorates, where our DFT code's match a calculation with all the electrons."}, "notes": ["Sites are numbered by element in the order of the structure's list, and are given only where an element's atoms differ by 0.05 e or more.", "A Bader charge is not an oxidation state: in a salt it's usually smaller, and in an alloy it also counts how the atoms share the space.", "Our own script averages the atoms' charges, and gives any maximum of the density on a bond between two like atoms of a non-metal or metalloid to those atoms.", "Electrons between the atoms, as in an electride, count as an atom's unless the density has a maximum there.", "The values leave out spin–orbit coupling."], "structure": {"cell": {"a": 6.273, "b": 8.849, "c": 8.879}, "sites": [["V", "2a", 0, 0, 0], ["V", "4c", 0.2492, 0, 0.2481], ["W", "2a", 0, 0, 0.496], ["W", "2b", 0.5, 0, 0.0015], ["W", "2b", 0.5, 0, 0.497], ["W", "4c", 0.2488, 0, 0.7497], ["W", "4d", 0, 0.2469, 0.2486], ["W", "4e", 0.5, 0.2469, 0.249], ["W", "8f", 0.2486, 0.2484, 0.9988]], "relaxed_in": "r²SCAN", "starting_structure": "a calculated one from the Alexandria database"}, "values": {"mean_charges_e": {"V": 0.79, "W": -0.18}, "charges_of_unlike_sites_e": {"W1": -0.17, "W2": -0.28, "W3": -0.14, "W4": -0.05, "W5": -0.29, "W6": -0.17, "W7": -0.19}, "mean_basin_volumes_Å3": {"V": 10.5, "W": 16.5}}, "ground_state": {"method": "r²SCAN", "program": "our DFT code", "energy_above_hull_meV_per_atom": 8, "magnetic_order": "none"}, "run_times": {"this_property": ["Our DFT code, r²SCAN single point with Bader charges (16 atoms, 360 k-points): 65 s on 16 vCPUs (AMD EPYC)."]}}